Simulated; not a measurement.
{"formula": "Ti2Pd2In", "space_group": "P4_2/mnm", "property": "electric field gradients and quadrupole couplings", "method": {"name": "r²SCAN", "program": "our DFT code", "known_error": "In our tests on 74 crystals, 83 quadrupole couplings of various elements lay typically 10% from the measured ones, and within 25% four times in five, though small ones can be far off."}, "notes": ["The gradients are for atoms at rest. Vzz is the tensor's principal value of largest size. A coupling is the size of eQVzz/h, for the isotope's tabulated quadrupole moment Q (Stone, IAEA, INDC(NDS)-0833, 2021). A site's number counts its element's sites in the structure's order.", "Spin–orbit coupling is left out, which can move the gradients at and beside In. In our tests it moved some heavy elements' by next to nothing, and Bi's in Bi₂Se₃ by over half.", "The gradient at Pd is what is left of large parts that cancel. In our repeats of gradients over 0.3 × 10²¹ V/m² that passed our other checks, our DFT code's and VASP's sizes differed by over a quarter at 3 of 36 sites of Pd and 12 of 55 of Pt."], "caution": "Some of these results are doubtful; see the notes after them.", "structure": {"cell": {"a": 7.245, "c": 6.453}, "sites": [["Ti", "4f", 0.1496, 0.1496, 0], ["Ti", "4g", 0.3162, 0.6838, 0], ["Pd", "8j", 0.3688, 0.3688, 0.2191], ["In", "4d", 0, 0.5, 0.25]], "relaxed_in": "r²SCAN", "starting_structure": "a guess, made by putting other elements into another crystal's structure, and relaxing or resizing it with learned potentials"}, "values": {"sites": {"Ti1": {"Vzz_1e21_V_per_m2": 3.06, "asymmetry": 0.6, "isotope": "49Ti", "quadrupole_coupling_size_MHz": 18.3, "highest_NQR_line_MHz": 3.76}, "Ti2": {"Vzz_1e21_V_per_m2": 3.39, "asymmetry": 0.86, "isotope": "49Ti", "quadrupole_coupling_size_MHz": 20.2, "highest_NQR_line_MHz": 4.0}, "Pd": {"Vzz_1e21_V_per_m2": -4.06, "asymmetry": 0.87, "isotope": "105Pd", "quadrupole_coupling_size_MHz": 64.8, "highest_NQR_line_MHz": 17.5}, "In": {"Vzz_1e21_V_per_m2": 10.5, "asymmetry": 0.0, "Vzz_axis": "along c", "isotope": "115In", "quadrupole_coupling_size_MHz": 197, "highest_NQR_line_MHz": 32.8}}}, "ground_state": {"method": "r²SCAN", "program": "our DFT code", "energy_above_hull_meV_per_atom": 0, "magnetic_order": "none"}, "notes_on_the_results": {"notes": ["By Löwdin's projections, In's p orbital along the axis of Vzz holds 0.75 electrons, and the two across it 0.95 each on average. These counts move charge from anions to cations, so they compare only between sites with like neighbours, and to about 0.03 electron. In our tests an imbalance of under 0.2 electron followed the gradient poorly.", "At Ti1, Ti2 and Pd, a coarser mesh of k-points may change the gradient by up to a quarter, or by 0.04 × 10²¹ V/m² where it is small.", "Where the asymmetry is near 1, Vzz's sign and axis say little.", "The remaining notes are on the crystal's structure and ground state.", "Learned potentials relaxed some other structures of this formula and put them higher, and DFT didn't calculate them, so one may still be lower."]}, "run_times": {"this_property": ["Our DFT code, r²SCAN single point with electric field gradients, 2 runs (20 atoms): 9 s (250 k-points) and 26 s (588 k-points) on 16 vCPUs (AMD EPYC).", "Our DFT code, r²SCAN single point (20 atoms, 250 k-points): 17 s on 16 vCPUs (AMD EPYC).", "Together these used 14 vCPU-minutes."]}}